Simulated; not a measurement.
{"formula": "NbV3O8", "space_group": "Cm", "property": "electronic permittivity and Born charges", "method": {"name": "HSE06 perturbation theory, with the ions held, on the structure from r²SCAN+U (U = 1 eV on V), in its magnetic order and averaged over that order's domains", "program": "dft", "known_error": "In our tests of HSE06 on 15 magnetic insulators, beside four in which it gave no value or didn't finish, the electronic permittivity was typically 6% from the measured one, and no crystal's mean error was much over 10%, except in two compounds of Eu, whose values were 20 and 51% too high."}, "notes": ["The indices and the reflectance, at normal incidence, hold well below the gap and above the vibrations, and the polarisability is by Clausius and Mossotti's relation. A single permittivity is a mean over directions, and the single index and the reflectance follow from the mean electronic permittivity. The principal indices are listed lowest first, and the birefringence is their spread.", "Tensors have x along a and y in the plane of a and b, and a Born tensor is that of the atom at its site's listed position, with a row for each direction of the field. An element's sites are numbered in the structure's order.", "The structure's stability wasn't tested in HSE06.", "The remaining notes are on the crystal's structure and ground state.", "In our tests on oxides, the gap in r²SCAN with a U missed measured ones by 0.5 eV on average, and was about as often too wide as too narrow.", "r²SCAN+U can choose the wrong magnetic order, or give one to a crystal that really has none."], "caution": "Some of these results are doubtful; see the notes after them.", "values": {"electronic_permittivity": 5.03, "refractive_index": 2.24, "principal_refractive_indices": [2.188, 2.196, 2.341], "birefringence": 0.154, "reflectance_below_the_gap": 0.147, "electronic_polarisability_Å3_per_formula_unit": 20.0, "electronic_permittivity_tensor": [[5.21, 0, 0.32], [0, 4.79, 0], [0.32, 0, 5.1]], "born_charges_e": [{"site": "Nb", "mean": 6.58, "tensor": [[6.66, 0, -0.62], [0, 6.63, 0], [-0.5, 0, 6.46]]}, {"site": "V1", "mean": 5.21, "tensor": [[5.03, 0, 0.49], [0, 5.37, 0], [0.69, 0, 5.24]]}, {"site": "V2", "mean": 3.91, "tensor": [[4.46, 0, 0.81], [0, 4.21, 0], [0.33, 0, 3.06]]}, {"site": "V3", "mean": 3.93, "tensor": [[4.33, 0, 0.35], [0, 3.8, 0], [0.58, 0, 3.66]]}, {"site": "O1", "mean": -2.43, "tensor": [[-0.83, 0, -0.2], [0, -0.86, 0], [-0.26, 0, -5.61]]}, {"site": "O2", "mean": -2.9, "tensor": [[-5.23, 0, 0.52], [0, -1.05, 0], [0.64, 0, -2.41]]}, {"site": "O3", "mean": -2.42, "tensor": [[-4.26, 0, -0.57], [0, -0.83, 0], [-0.69, 0, -2.18]]}, {"site": "O4", "mean": -1.45, "tensor": [[-0.89, 0, -0.47], [0, -0.71, 0], [-0.3, 0, -2.74]]}, {"site": "O5", "mean": -2.82, "tensor": [[-1.92, 0, 0.02], [0, -4.98, 0], [0.06, 0, -1.56]]}, {"site": "O6", "mean": -2.51, "tensor": [[-2.29, 0, -0.19], [0, -4.33, 0], [-0.48, 0, -0.91]]}, {"site": "O7", "mean": -2.63, "tensor": [[-3.06, 0, -0.22], [0, -3.86, 0], [-0.11, 0, -0.98]]}, {"site": "O8", "mean": -2.47, "tensor": [[-2.0, 0, 0.09], [0, -3.38, 0], [0.05, 0, -2.02]]}]}, "structure": {"cell": {"a": 12.191, "b": 3.794, "c": 6.59, "beta": 106.45}, "sites": [["Nb", "2a", 0, 0, 0], ["V", "2a", 0.0998, 0, 0.5808], ["V", "2a", 0.2956, 0, 0.9725], ["V", "2a", 0.3963, 0, 0.5445], ["O", "2a", 0.0635, 0, 0.2816], ["O", "2a", 0.1352, 0, 0.9068], ["O", "2a", 0.2497, 0, 0.6453], ["O", "2a", 0.3332, 0, 0.2889], ["O", "2a", 0.4617, 0, 0.9357], ["O", "2a", 0.5569, 0, 0.5713], ["O", "2a", 0.8342, 0, 0.9837], ["O", "2a", 0.9371, 0, 0.6283]], "relaxed_in": "r²SCAN+U (U = 1 eV on V)", "starting_structure": "a calculated one from the Materials Project"}, "ground_state": {"method": "r²SCAN+U", "program": "dft", "energy_above_hull_meV_per_atom": 30, "magnetic_order": "antiferromagnetic"}, "notes_on_the_results": {"notes": ["Where the gap without exact exchange is narrow or closed, as it is here, HSE06's electronic permittivity can be far off."]}, "run_times": {"this_property": ["HSE06 single point (24 atoms, 36 k-points, spin-polarised): 10 min on 16 vCPUs (AMD EPYC).", "HSE06 DFPT permittivity and Born charges with their ground state (24 atoms, 36 k-points, spin-polarised): 79 min on 32 vCPUs (AMD EPYC).", "Together these used 45 vCPU-hours."]}}